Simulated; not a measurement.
{"property": "capture of carriers at a defect's level", "host": "bixbyite Y₂O₃", "formula": "Y2O3", "space_group": "Ia-3", "defect": "Si on a site of Y", "symbol": "Si_Y", "level": "(-1/-2)", "lies_on": "site 2 of Y's 2 kinds (6 O at a mean 2.28 Å in the crystal)", "method": "Every value is calculated by DFT, and not measured, in our plane-wave PAW DFT code. Each is under its method's name: the screened hybrid HSE06; DD-r²SCAN, which is r²SCAN with a share of 1/ε∞ = 0.267 of unscreened exact exchange; the middle-range hybrid HISS; or plain r²SCAN, whose gap is too narrow. The cell has 160 sites, on r²SCAN's lattice, with one mean-value k-point and smooth cutoffs centred on 510 eV (HSE06 and HISS) and 540 eV (DD-r²SCAN and r²SCAN). Each charge's start came from a search of many sites, shapes and spins in r²SCAN and HSE06, on an earlier build. HSE06 relaxed those starts. To find two states that a downhill path joins, one charge's structure is then given the other charge and relaxed. Each method relaxed both states at those spins, and followed each along the line through the minima, with closed shells kept unpolarised. Lower electronic states were searched for at both minima's structures, and not at the other points. The points take a looser SCF tolerance than the default, which moved a test's energy by under 0.2 meV. Where the carrier leaves its orbital on the defect, the difference of the two curves is extended as a straight line. Levels have Kumagai and Oba's correction (Phys. Rev. B 89, 195205), and count from that method's own band edges. The ions beyond the cell are added, as a second vibration that a point charge displaces, to the relaxation energies, Huang–Rhys factors, light, barriers and cross-sections. Cross-sections follow Alkauskas, Yan and Van de Walle (Phys. Rev. B 90, 075202), on each method's anharmonic curves. All take HSE06's electron–phonon coupling with the bands within 26 meV of the edge, uncorrected for the cell's charge, and a point charge's Sommerfeld factor at HSE06's harmonic mean mass. That analysis is by our own code. There is no spin–orbit coupling, dispersion term, vibrational entropy or narrowing of the gap by vibrations.", "lab_check": {"result": "This kind missed most of the marks that were set before it was compared with measurements. Only its levels passed. The figures are HSE06's, mostly for Si, Ge and GaN, and no gate oxide or silicon nitride was checked.", "levels": "Passed in HSE06 and DD-r²SCAN, and missed in the other two. 55 of 57 were found, and missed by 0.13 eV on average (10% of the gap), and by up to 0.67. DD-r²SCAN's missed by 0.13, HISS's by 0.18 and r²SCAN's by 0.28. Differences within a host missed by 0.14 eV, which is 90% of their mean size, though those over 0.2 eV had the right sign in 93% of pairs. The only three in oxides (Ga₂O₃ and ZnO) were all about 0.4 eV too shallow (34 to 71% of their depth). HSE06's gaps of GaN and AlN are 8% too narrow, and the other hybrids' 5 to 16% too wide. Oxides' gaps may be further off.", "relaxation_energies": "Missed. 20 were too large by 0.17 eV on average (53% of the measured mean), as an offset and not a factor, and the other hybrids' were larger still. In GaN about 0.07 eV of that comes from how the measured ones are defined. Changes within a host were good to 28%, and those over 0.1 eV had the right sign in 96% of pairs. Ten phonon energies were 37% too low, largely as they leave out the ions beyond the cell.", "light": "Missed. All 16 energies were too low, by 0.45 eV on average (17%; DD-r²SCAN's missed by 12% and HISS's by 11%) and by up to 1.3 in ZnO, though changes over 0.2 eV within a host all had the right sign. Ten widths in GaN were within 11% on average, but their order was unreliable.", "cross_sections": "Missed badly. 30 of 44 got a value. The 16 that release under three times their relaxation energy were off by a median factor of 10, and by up to 10⁵. The other 14 were off by a median factor of about 6,000, and by up to 10¹⁰ or more, nearly all too low, as were all 7 at attractive centres.", "barriers": "Missed. The cross-sections' own had a value for only 11, which missed by 0.02 eV on average, or as much as their size. Of the 16 classical barriers on the curves, 8 were under 0.1 eV, and the rest were 0.12 to 2.3 eV. So a high barrier or a small cross-section here doesn't show that the real capture is slow."}, "known_error": "A random sample, of 69 levels of 25 defects, was repeated in HSE06 in a cell about twice as large, at one k-point. In gaps over 2 eV the levels moved by 0.3% of the gap on average, the relaxation energies by 1.5% of their mean and the barriers by 5% of theirs. In narrower gaps those were 1.3%, 7% and 27%, the last mostly in a few cases. Cross-sections typically moved under twofold, but at worst by over 10⁵ (in Ge). By the later, fuller set of those repeats, about one in nine distances between the minima, and one in seven Huang–Rhys factors, moved by 10% or more. Searching 26 crossings in all coordinates changed their barriers by about 20% of their mean, and lowered 5 by over 0.1 eV. In a small cell, VASP's HSE06 repeated 172 sums of the two relaxation energies to 0.3% of their mean in the wider gaps, and to 0.5% in the narrower. In one more it ended in another electronic state, and was 55% higher. A barrier that rests on an extended curve is rough. Searching 61 defects again, with three times the random moves, found a lower state at 7 of their 183 stable charges (4%).", "definitions": "Q is the mass-weighted distance along the straight line from the higher charge's minimum (x = 0) to the lower's (x = 1). A charge's relaxation energy is its energy at the other's structure above its own minimum. Its phonon energy is from the cell's curvature along Q about that minimum, and its Huang–Rhys factor counts the phonons in its relaxation. A barrier on the curves is the least classical energy at which the two states meet, with the carrier at its band's edge. Tunnelling or a crossing off the line can make a real activation energy far lower, and a repulsive centre's field adds to it. Marcus's is (released − λ)²/4λ, for the mean relaxation energy λ, where the two are within twofold. A capture is inverted if it releases more than the final charge's relaxation energy. Light's energies are vertical ones, between the level and that band's edge. They're given where they lie in the gap and both charges keep the carrier on the defect, and don't show that it glows. A width is at half height, for a Gaussian. It takes one vibration along the line for all those in the cell, and so is narrower than they would give wherever soft and stiff ones both take part. A cross-section is for direct capture by many phonons alone, into one final structure, and is the coefficient over √(3kT/m), with the density-of-states mass. It leaves out capture through excited or hydrogen-like states, other vibrations, Auger capture and light, so a real one can be far larger. The carrier is taken to be in its band, though many oxides trap holes by themselves. A host's atom between the sites, with an empty site beside it, has sometimes just swung aside by about 1 Å, with its bonds whole. A small v is a vacancy.", "notes_with_values_in_HSE06_unless_they_name_another_method": ["In this host HSE06 traps a hole with no defect, about 0.13 eV from its band's edge. So a defect binds one only by as much as its level is deeper than that.", "Some of these results are doubtful; see the notes after them."], "band_gap_eV": {"HSE06": 5.66, "DD-r²SCAN": 6.82, "HISS": 6.42, "r²SCAN": 4.67}, "level_above_valence_band_eV": {"HSE06": 5.61, "DD-r²SCAN": 6.34, "HISS": 6.32, "r²SCAN": 4.81}, "distance_between_the_minima_u½Å": {"HSE06": 2.82, "DD-r²SCAN": 2.85, "HISS": 2.85, "r²SCAN": 2.78}, "longest_move_of_an_atom_Å": {"HSE06": 0.14, "DD-r²SCAN": 0.15, "HISS": 0.14, "r²SCAN": 0.14}, "part_of_each_relaxation_energy_from_ions_beyond_the_cell_eV": 0.29, "states": [{"charge": -1, "net_spin_μB": 0, "structure_in_HSE06": "One Si lies between the sites, with 3 O at 1.70 to 1.71 Å and 3 Y at 2.90 to 3.01 Å. A 6-fold site of Y is empty, 1.35 Å from the Si.", "relaxation_energy_eV": {"HSE06": 1.27, "DD-r²SCAN": 1.34, "HISS": 1.36, "r²SCAN": 1.2}, "phonon_energy_meV": {"HSE06": 32, "DD-r²SCAN": 33, "HISS": 33, "r²SCAN": 32}, "Huang_Rhys_factor": {"HSE06": 34.0, "DD-r²SCAN": 36.0, "HISS": 36.0, "r²SCAN": 33.0}}, {"charge": -2, "net_spin_μB": 1, "structure_in_HSE06": "One Si lies between the sites, with 3 O at 1.68 to 1.71 Å and 2 Y at 2.90 to 2.93 Å. A 6-fold site of Y is empty, 1.34 Å from the Si.", "relaxation_is_a_rough_one_from_an_extended_curve_in": "HSE06, DD-r²SCAN, HISS and r²SCAN", "relaxation_energy_eV": {"HSE06": 1.14, "DD-r²SCAN": 1.15, "HISS": 1.25, "r²SCAN": 1.01}, "phonon_energy_meV": {"HSE06": 31, "DD-r²SCAN": 32, "HISS": 33, "r²SCAN": 30}, "Huang_Rhys_factor": {"HSE06": 31.0, "DD-r²SCAN": 31.0, "HISS": 33.0, "r²SCAN": 28.0}}], "electron_capture": {"reaction": "Si_Y(-1) + e⁻ → Si_Y(-2)", "centre": "repulsive", "energy_released_eV": {"HSE06": 0.04, "DD-r²SCAN": 0.47, "HISS": 0.1, "r²SCAN": -0.14}, "barrier_rests_on_an_extended_curve_in": "HSE06 and HISS", "Marcus's_barrier_eV": {"HSE06": 0.28, "DD-r²SCAN": 0.12, "HISS": 0.28, "r²SCAN": 0.35}, "absorbed_light_that_frees_the_carrier_eV": {"HSE06": 1.32, "DD-r²SCAN": 1.82, "HISS": 1.46, "r²SCAN": 1.06}, "direct_multiphonon_cross_section_at_300_K_cm²": {"HSE06": 4.8e-20, "DD-r²SCAN": 3.4e-17, "HISS": 5.4e-20, "r²SCAN": 2e-21}, "its_range_among_the_hybrids_in_decades": 2.9, "in_HSE06": {"coupling_eV_per_u½Å": 0.11, "coupling_taken_at": "Si_Y(-2)", "Sommerfeld_factor_at_300_K": 0.015, "coefficient_at_300_K_cm³_per_s": 7.8e-13, "cross_section_cm²": {"150 K": 1.5e-23, "450 K": 1.4e-18}, "its_activation_energy_near_300_K_eV": 0.25}}, "hole_capture": {"reaction": "Si_Y(-2) + h⁺ → Si_Y(-1)", "centre": "attractive", "energy_released_eV": {"HSE06": 5.61, "DD-r²SCAN": 6.34, "HISS": 6.32, "r²SCAN": 4.81}, "barrier_rests_on_an_extended_curve_in": "HSE06 and r²SCAN", "barrier_on_the_curves_eV": {"HSE06": "over 2.5", "DD-r²SCAN": "over 2.5", "HISS": "over 2.5", "r²SCAN": "over 2.5"}, "Marcus's_barrier_eV": {"HSE06": "over 2.5", "DD-r²SCAN": "over 2.5", "HISS": "over 2.5", "r²SCAN": "over 2.5"}, "emitted_light_eV": {"HSE06": 4.34, "DD-r²SCAN": 5.0, "HISS": 4.96, "r²SCAN": 3.61}, "its_width_at_0_K_eV": {"HSE06": 0.55, "DD-r²SCAN": 0.56, "HISS": 0.57, "r²SCAN": 0.53}, "doubts_on_the_cross_section": "In HSE06 the capture releases over three times its relaxation energy, where one vibration gives far too little, and other routes usually take over. The coupling along the line is very weak, as it is where symmetry forbids it, so other vibrations, or a band just past the edge, may carry the capture. An attractive centre often captures much faster through its hydrogen-like states.", "direct_multiphonon_cross_section_at_300_K_cm²": {"HSE06": "under 1e-24", "DD-r²SCAN": "under 1e-24", "HISS": "under 1e-24", "r²SCAN": "under 1e-24"}, "in_HSE06": {"coupling_eV_per_u½Å": 0.0032, "coupling_taken_at": "Si_Y(-2)", "Sommerfeld_factor_at_300_K": 40.0}}, "agreement_between_methods": {"the_level_lies": {"in the gap's upper half": "HSE06, DD-r²SCAN and HISS", "outside the gap": "r²SCAN"}, "the_lower_barrier_on_the_curves_is": {"the electron's": "HSE06, DD-r²SCAN, HISS and r²SCAN"}, "the_electron's_capture_is": {"not inverted": "HSE06, DD-r²SCAN, HISS and r²SCAN"}, "the_hole's_capture_is": {"inverted": "HSE06, DD-r²SCAN, HISS and r²SCAN"}, "range_of_λ_among_the_hybrids_as_percent_of_its_mean": 8}, "atoms_in_HSE06": {"orbital_that_takes_the_carrier": "By Löwdin's projections at x = 0.5 and one k-point, which can make like atoms differ, it has 27% on Y4 (mostly d), 19% on Y3 (mostly d), 11% on Y6 (mostly d) and 11% on Y5 (mostly d), and 8% on the half of the atoms that is furthest from the defect.", "columns": "atom | place at x = 0, in Å from the defect's middle | move to x = 1, in Å | moments at x = 0 and 1, in μB", "nearest_atoms": ["Si1 | 0.33 0.48 0.35 | -0.04 0.03 -0.03 | 0.00 0.01", "O1 | 0.73 0.93 -1.24 | -0.04 0.02 -0.04 | 0.00 0.00", "O2 | -1.31 0.89 0.56 | -0.04 0.03 -0.01 | 0.00 0.00", "O3 | 0.93 -1.06 0.76 | -0.14 0.03 -0.02 | 0.00 0.03", "O4 | -2.20 -1.51 -1.91 | 0.01 0.00 0.01 | 0.00 0.00", "O5 | 1.14 -1.96 -2.13 | 0.02 0.01 0.03 | 0.00 0.00", "O6 | -1.86 -1.99 1.38 | -0.03 -0.02 0.02 | 0.00 0.00", "Y1 | 2.33 2.50 -0.20 | -0.02 0.02 0.00 | 0.00 0.01", "Y2 | -0.57 2.49 2.31 | 0.01 0.00 0.00 | 0.00 0.00", "Y3 | 2.25 0.02 2.62 | 0.08 -0.09 -0.07 | 0.00 0.20", "Y4 | 2.23 -2.77 -0.45 | 0.07 0.07 0.08 | 0.00 0.23", "O7 | 0.95 1.56 3.62 | 0.01 -0.01 -0.03 | 0.00 0.01", "Y5 | 4.99 0.21 -0.34 | -0.07 -0.04 0.06 | 0.00 0.13", "O8 | 3.66 -1.71 3.41 | 0.03 -0.04 0.13 | 0.00 0.03", "O9 | 3.36 -4.27 -1.72 | 0.03 0.00 0.00 | 0.00 0.00", "Y6 | 5.30 -2.78 2.28 | -0.06 0.06 -0.05 | 0.00 0.13", "Y7 | 4.94 -0.49 4.92 | 0.00 -0.01 0.02 | 0.00 0.01", "O10 | 6.59 1.02 -1.73 | -0.01 -0.01 0.01 | 0.00 0.00", "O11 | 6.12 -4.18 3.88 | -0.01 0.01 0.00 | 0.00 0.00"]}, "curves_in_HSE06": {"columns": "x | Q in u½Å | the cell's energy in eV above its own minimum, of Si_Y(-1) | of Si_Y(-2). Brackets mark a point that the curve leaves out, as one charge's electrons are changing their state there or before it, and a dash one that wasn't obtained.", "points": ["-1.61 | -4.54 | 2.602 | (3.025)", "-1.18 | -3.34 | 1.402 | (1.859)", "-0.78 | -2.19 | 0.601 | (1.086)", "-0.38 | -1.06 | 0.141 | (0.646)", "0.00 | 0.00 | 0.000 | (0.505)", "0.25 | 0.71 | 0.062 | (0.415)", "0.50 | 1.41 | 0.246 | 0.210", "0.75 | 2.12 | 0.553 | 0.056", "1.00 | 2.82 | 0.981 | 0.000", "1.40 | 3.95 | 1.916 | 0.153", "1.79 | 5.05 | 3.098 | 0.608", "2.19 | 6.18 | 4.530 | 1.404", "2.61 | 7.36 | (6.205) | 2.603"]}, "host_crystal": {"primitive_cell_Å": ["5.3045 5.3045 5.3045", "5.3045 -5.3045 -5.3045", "-5.3045 5.3045 -5.3045"], "supercell_matrix": [[-1, 1, 0], [0, -1, 1], [1, 2, 1]], "nearest_image_Å": 15, "means_over_directions_in_r²SCAN": {"optical_permittivity": 3.75, "static_permittivity": 12.8, "mean_longitudinal_optical_phonon_meV": 74}, "masses_of_one_band_and_valley_in_HSE06": {"electron": {"density_of_states": 0.52, "harmonic_mean": 0.52}, "hole": {"density_of_states": 2.9, "harmonic_mean": 2.5}}}, "notes_on_the_results": {"notes_with_values_in_HSE06_unless_they_name_another_method": ["In Si_Y(-1), Si has left its site.", "This Si_Y(-2) lies 0.14 eV above the lowest that was found at that charge, and so is metastable. The level between the two charges' lowest states is at 5.47 eV from the valence band's edge.", "In Si_Y(-2), Si has left its site.", "In r²SCAN the level lies outside the gap, so one of the two charges would give up its carrier to a band.", "With no defect, this host traps electrons in HSE06, and this level is little deeper than that, if at all. "]}, "run_times": ["HSE06 relaxation and search for lower electronic states in our DFT code, 4 runs (160 atoms): 28 to 40 s each on one H100.", "HSE06 in our DFT code: both charges' relaxations, the points of both curves, and the searches for lower electronic states (160 atoms): 243 s on one H100.", "HSE06 relaxation of the perfect supercell, and band edges in the primitive cell, in our DFT code (160 atoms): 20 s on one H200.", "HSE06 electron–phonon couplings with the band edges in our DFT code (160 atoms): 204 s on one H100.", "DD-r²SCAN in our DFT code: both charges' relaxations, the points of both curves, and the searches for lower electronic states (160 atoms): 326 s on one H100.", "DD-r²SCAN relaxation of the perfect supercell, and band edges in the primitive cell, in our DFT code (160 atoms): 20 s on one H200.", "HISS in our DFT code: both charges' relaxations, the points of both curves, and the searches for lower electronic states (160 atoms): 284 s on one H100.", "HISS relaxation of the perfect supercell, and band edges in the primitive cell, in our DFT code (160 atoms): 37 s on one H200.", "r²SCAN in our DFT code: both charges' relaxations, the points of both curves, and the searches for lower electronic states (160 atoms): 1,497 s on 32 vCPUs (AMD EPYC 9755).", "r²SCAN relaxation of the perfect supercell, and band edges in the primitive cell, in our DFT code (160 atoms): 18 s on 32 vCPUs (AMD EPYC)."]}